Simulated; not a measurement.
{"formula": "Cs2Sn2Sb2Te", "space_group": "C2/m", "property": "Mössbauer parameters", "of": {"nucleus": "119Sn"}, "method": {"name": "r²SCAN+rVV10", "program": "dft", "known_error": "In our tests its isomer shifts missed 27 measured ones by 0.12 mm/s on average, and its splittings were typically a quarter off, and too large for tin(II)."}, "notes": ["The parameters are for atoms at rest. Velocities are for the γ ray of 23.87 keV. The splitting has the sign of eQVzz, for the excited level's tabulated quadrupole moment Q of −132 mb (Stone, IAEA, INDC(NDS)-0833, 2021).", "The isomer shift is against CaSnO₃ or SnO₂, from the density at the nucleus by a straight line that is fitted to the measured shifts of 27 sites. How well it ranks similar crystals hasn't been tested.", "Spin–orbit coupling is left out, which can move the gradients at and beside Sn, Sb and Te. In our tests it moved some heavy elements' by next to nothing, and Bi's in Bi₂Se₃ by over half."], "values": {"sites": {"Sn": {"isomer_shift_mm_per_s": 2.58, "quadrupole_splitting_mm_per_s": 0.15, "Vzz_1e21_V_per_m2": -1.85, "asymmetry": 0.12, "Vzz_axis": "at 86° to its shortest bond (to Sb)"}}}, "structure": {"cell": {"a": 15.92, "b": 4.792, "c": 9.777, "beta": 124.87}, "sites": [["Cs", "4i", 0.4432, 0, 0.2297], ["Sn", "4i", 0.1986, 0, 0.326], ["Sb", "4i", 0.1753, 0, 0.6017], ["Te", "2a", 0, 0, 0]], "relaxed_in": "r²SCAN+rVV10", "starting_structure": "a calculated one from the Alexandria database"}, "ground_state": {"method": "r²SCAN+rVV10", "program": "dft", "energy_above_hull_meV_per_atom": 103, "magnetic_order": "none"}, "notes_on_the_results": {"notes": ["At Sn, a coarser mesh of k-points changes the quadrupole splitting by 0.01 mm/s.", "By Löwdin's projections, Sn's valence shell holds 1.59 s and 2.27 p electrons, of which the p orbital along the axis of Vzz holds 0.78 electrons, and the two across it 0.74 each on average. These counts move charge from anions to cations, so they compare only between sites with like neighbours, and to about 0.03 electron. In our tests an imbalance of under 0.2 electron followed the gradient poorly. In a few test crystals an s electron was worth about +3.6 mm/s of shift, and a p electron −0.4."]}, "run_times": {"this_property": ["r²SCAN+rVV10 single point with electric field gradients, 2 runs (7 atoms): 30 s (675 k-points) and 34 s (1,512 k-points) on 16 vCPUs (Intel Xeon).", "r²SCAN+rVV10 single point (7 atoms, 288 k-points): 19 s on 16 vCPUs (Intel Xeon).", "Together these used 22 vCPU-minutes."]}}